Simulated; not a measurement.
{"material": "amorphous SiO₂/largely crystalline HfO₂ with an oxide layer of 75% Ce and 25% Al", "family": "dipole layers between amorphous silica and largely crystalline hafnia", "design": {"dopant": "Al", "codopant": "Ce", "share": 75}, "added_cations_1e14_per_cm2": {"Al": 1.81, "Ce": 5.44}, "method": "Learned potentials made this structure. NEP89 quenched the two films, and PET-MAD relaxed them, and then, with every mass set to 25 u, melted the middle of the stack at 5000 K, held it at 3200 K for 4.5 ps, cooled it to 1400 K in 9 ps and then to 100 K, and relaxed it. r²SCAN at 500 eV (PAW, Γ point, dipole correction) then relaxed it for up to 12 steps, towards 0.12 eV/Å. Atoms tagged 0 stayed where the potentials put them, and those tagged 2 moved as one body. The undoped stacks' and crystalline oxides' values were calculated beforehand in the DFT code, with the same PAW files. A threshold shift is the vacuum step of a blank, which is the same stack with a layer of HfO₂, less this stack's.", "check_against_measurements": "This method missed its check: for six elements, differences between mean shifts were 0.32 V off, where 0.25 was allowed and predicting no change gives 0.44. That supports a large change's direction, and not its size. The other quantities are unchecked. Measured with Al alone, in other stacks: +40 mV for each 10¹⁴/cm² (Suarez-Segovia et al., IEEE Electron Device Letters), and +0.12 V for 0.56 nm of its oxide (Zheng et al., IEEE Transactions on Electron Devices, 2022). No measured shift was compared for Ce.", "limits": "There is no silicon channel, gate metal or fixed charge, and the layer was put at the interface by hand. The potentials have no explicit long-range electrostatics. PET-MAD's energies favour large dipoles more than r²SCAN's do, so it probably exaggerates differences between layers. The slab's free faces can set its gap. The melt's height is fixed by an assumed volume for each oxide, which the added thickness mostly repeats.", "note": "This is one small glass. Its step scatters from glass to glass by 0.6 to 1.2 V, depending on the layer, so only the mean of many is a prediction. A state's shares are as the DFT code divides it among the atoms, and another division would give other shares.", "zero_of_the_shifts": "The blank only adds HfO₂ to HfO₂, which should shift nothing, yet its vacuum step lies 0.26 ± 0.05 V from that of the stack with no layer, for an unknown cause. So the zero of these shifts is unsure by about that much, and those from the blank were mostly more negative than the measured ones.", "threshold_shift_of_all_cells_V": {"mean": -0.369, "standard_error": 0.062, "cells": 121, "mean_from_the_stack_with_no_layer": -0.102}, "r2SCAN": {"vacuum_step_hafnia_less_silica_eV": -0.482, "slab_gap_eV": 1.574, "highest_filled_state_shares": {"Si": 0.0, "O": 0.94, "Hf": 0.04, "Ce": 0.02, "Al": 0.0}, "lowest_empty_state_shares": {"Si": 0.0, "O": 0.04, "Hf": 0.0, "Ce": 0.95, "Al": 0.0}, "threshold_shift_V": 0.086, "largest_force_left_eV_per_angstrom": 0.115, "dopants": {"Al": {"effective_coordination_number": 5.22, "oxygen_bond_angstrom": 1.877, "share_of_its_oxygens_on_Si": 0.18, "share_of_its_oxygens_on_Hf": 0.91}, "Ce": {"effective_coordination_number": 4.98, "oxygen_bond_angstrom": 2.215, "share_of_its_oxygens_on_Si": 0.42, "share_of_its_oxygens_on_Hf": 0.46}}, "Si_O_Si_bridges": 41, "oxygens_on_one_Si": 14, "O_O_bonds": 0}, "structure_from_the_learned_potentials": {"cell_angstrom": [10.5, 10.5, 30.0], "elements": "Si O O Si Si Si Si O O Si Si O Si O O O O O O Si O O Si O O O O Si O Si O Si O O O O O O Si O O O Si O Si O Si Si O Si O Si Si O O Si O O O O O O O Si O Si O O O O O O O O O O Hf O O O O O O Hf Hf O Hf Hf Hf Hf O Hf O O Hf Hf Hf O O O O O O Hf Hf O O O O O O O Hf O O Hf O O O O O Hf O Hf O O O O O O O Hf O Hf O Hf Hf O O O Hf O Hf Hf O Ce O O O O O Ce O O O O Ce Ce O O O Ce Al O Ce Al O", "tags": "11100111110010101000110110011010100010101011100001110010100110110111010111121121121111111211121121112122112111212211122121112212122112112111221111111111111111111111111", "positions_angstrom": [[3.713, 0.281, 16.05], [4.263, 4.204, 10.71], [3.664, 8.065, 11.479], [3.596, 3.694, 6.489], [5.059, 10.08, 8.309], [0.473, 8.308, 13.186], [10.315, 1.624, 12.936], [1.359, 8.413, 10.169], [0.191, 9.741, 16.416], [2.23, 7.379, 11.073], [6.963, 6.134, 8.076], [6.933, 4.547, 8.367], [10.417, 9.121, 10.446], [4.485, 0.013, 5.098], [5.428, 3.524, 13.061], [4.47, 0.942, 7.613], [2.218, 0.814, 15.524], [0.477, 1.61, 7.756], [4.698, 9.013, 7.161], [1.615, 8.083, 6.948], [10.464, 3.083, 13.675], [10.308, 5.848, 9.184], [4.222, 6.594, 6.442], [8.142, 6.308, 11.646], [7.794, 3.579, 10.638], [10.227, 4.294, 7.098], [6.672, 10.283, 8.475], [4.112, 9.643, 11.302], [0.859, 1.587, 11.698], [5.058, 1.201, 6.095], [1.907, 3.581, 17.401], [3.952, 9.093, 5.697], [10.2, 10.49, 9.622], [4.401, 7.62, 5.161], [2.312, 8.982, 5.738], [0.42, 6.954, 6.875], [9.682, 2.752, 19.669], [8.428, 6.353, 7.374], [4.219, 3.104, 9.502], [5.656, 6.439, 7.184], [9.192, 8.176, 10.001], [4.059, 3.789, 8.036], [2.454, 1.607, 11.454], [3.103, 2.013, 10.012], [7.123, 3.206, 9.25], [4.502, 2.638, 5.645], [7.608, 0.792, 7.576], [0.862, 3.185, 7.573], [8.03, 2.126, 8.448], [7.843, 7.585, 10.676], [3.451, 5.26, 13.049], [0.933, 4.998, 9.995], [9.959, 5.845, 7.614], [2.048, 3.235, 6.473], [10.492, 0.602, 14.181], [10.395, 0.1, 8.01], [6.906, 7.075, 9.429], [1.39, 3.783, 9.0], [3.802, 5.15, 5.84], [4.424, 9.766, 9.724], [3.906, 4.349, 15.767], [8.996, 0.065, 7.147], [0.278, 4.514, 11.359], [4.062, 3.984, 12.299], [0.916, 9.347, 7.749], [0.982, 10.28, 15.162], [5.703, 2.452, 9.514], [9.165, 5.386, 17.85], [6.688, 1.162, 6.26], [2.221, 5.971, 10.297], [2.917, 7.122, 7.356], [7.346, 8.639, 11.833], [5.533, 4.952, 18.713], [1.302, 1.006, 18.23], [2.281, 8.69, 18.062], [6.738, 0.271, 24.902], [8.256, 1.279, 19.111], [6.706, 4.208, 16.064], [8.668, 6.048, 23.261], [7.103, 6.876, 19.1], [7.546, 9.621, 14.735], [9.932, 4.007, 22.52], [3.954, 0.458, 20.682], [5.672, 9.982, 20.157], [7.769, 9.34, 16.806], [8.569, 0.891, 17.132], [0.515, 9.72, 18.42], [5.414, 6.656, 20.198], [0.24, 2.288, 21.389], [5.266, 5.848, 23.771], [1.609, 5.659, 15.213], [5.574, 2.312, 22.006], [4.221, 2.818, 18.086], [3.578, 9.439, 23.729], [2.874, 1.612, 19.165], [10.317, 5.922, 22.038], [7.605, 7.626, 22.555], [4.534, 8.34, 19.23], [7.283, 2.865, 18.116], [5.962, 8.568, 17.039], [6.65, 4.849, 24.745], [1.677, 5.848, 18.419], [0.37, 7.548, 23.025], [5.498, 9.89, 23.711], [2.424, 7.394, 19.57], [8.003, 7.399, 16.085], [7.412, 2.714, 22.812], [6.209, 6.029, 21.944], [3.451, 7.727, 21.368], [6.45, 1.802, 20.121], [1.99, 2.511, 22.646], [10.263, 5.533, 20.102], [2.742, 0.582, 22.474], [6.064, 7.918, 23.881], [1.489, 9.028, 14.236], [9.063, 6.909, 19.099], [9.742, 7.634, 13.904], [6.384, 0.303, 22.094], [4.624, 4.134, 22.748], [3.031, 2.695, 12.543], [3.512, 6.579, 24.273], [2.936, 4.144, 21.586], [4.404, 3.075, 20.524], [5.405, 3.137, 14.99], [8.547, 9.305, 23.173], [9.891, 0.839, 22.616], [3.586, 5.61, 20.014], [8.903, 2.435, 24.851], [7.036, 10.141, 18.756], [1.839, 5.674, 22.239], [4.458, 1.325, 23.298], [8.229, 2.815, 16.336], [6.276, 8.406, 21.156], [8.18, 0.963, 23.732], [9.037, 7.588, 21.113], [10.206, 9.374, 21.821], [8.304, 4.09, 23.946], [4.021, 6.726, 17.119], [1.529, 0.822, 20.795], [1.73, 3.343, 20.074], [2.462, 7.706, 23.029], [1.457, 9.638, 22.777], [3.458, 4.829, 17.853], [0.22, 4.239, 18.472], [10.11, 3.38, 16.533], [3.435, 6.666, 14.695], [2.824, 0.054, 11.684], [10.408, 9.355, 12.055], [7.246, 2.072, 14.75], [4.729, 1.29, 15.317], [1.45, 7.204, 12.498], [8.85, 4.264, 12.289], [3.779, 9.187, 15.724], [3.952, 0.196, 17.7], [9.599, 10.484, 20.038], [8.804, 1.528, 12.373], [1.491, 3.623, 15.244], [7.096, 0.334, 13.133], [9.264, 8.602, 18.094], [5.562, 6.667, 14.695], [5.264, 10.236, 12.249], [7.679, 7.242, 13.788], [5.71, 3.153, 19.003], [0.775, 8.366, 20.151], [6.427, 6.259, 16.855], [4.146, 8.661, 17.438], [8.206, 5.176, 14.013]]}, "structure_after_r2SCAN": {"cell_angstrom": [10.5, 10.5, 30.0], "elements": "Si O O Si Si Si Si O O Si Si O Si O O O O O O Si O O Si O O O O Si O Si O Si O O O O O O Si O O O Si O Si O Si Si O Si O Si Si O O Si O O O O O O O Si O Si O O O O O O O O O O Hf O O O O O O Hf Hf O Hf Hf Hf Hf O Hf O O Hf Hf Hf O O O O O O Hf Hf O O O O O O O Hf O O Hf O O O O O Hf O Hf O O O O O O O Hf O Hf O Hf Hf O O O Hf O Hf Hf O Ce O O O O O Ce O O O O Ce Ce O O O Ce Al O Ce Al O", "tags": "11100111110010101000110110011010100010101011100001110010100110110111010111121121121111111211121121112122112111212211122121112212122112112111221111111111111111111111111", "positions_angstrom": [[3.716, -0.017, 16.115], [4.259, 4.161, 10.723], [3.662, 8.032, 11.474], [3.596, 3.694, 6.489], [5.059, 10.08, 8.309], [0.429, 8.184, 13.167], [10.327, 1.503, 12.94], [1.361, 8.413, 10.174], [0.167, 9.509, 16.423], [2.233, 7.357, 11.054], [6.963, 6.134, 8.076], [6.933, 4.547, 8.367], [10.406, 9.092, 10.449], [4.485, 0.013, 5.098], [5.389, 3.381, 13.076], [4.47, 0.942, 7.613], [2.237, 0.564, 15.611], [0.477, 1.61, 7.756], [4.698, 9.013, 7.161], [1.615, 8.083, 6.948], [10.444, 2.979, 13.643], [10.306, 5.837, 9.189], [4.222, 6.594, 6.442], [8.171, 6.209, 11.638], [7.768, 3.51, 10.646], [10.227, 4.294, 7.098], [6.672, 10.283, 8.475], [4.121, 9.602, 11.302], [0.857, 1.498, 11.693], [5.058, 1.201, 6.095], [1.831, 3.266, 17.39], [3.952, 9.093, 5.697], [10.183, 10.462, 9.623], [4.401, 7.62, 5.161], [2.312, 8.982, 5.738], [0.42, 6.954, 6.875], [9.613, 2.388, 19.694], [8.428, 6.353, 7.374], [4.208, 3.086, 9.495], [5.656, 6.439, 7.184], [9.186, 8.136, 10.018], [4.059, 3.789, 8.036], [2.448, 1.57, 11.44], [3.09, 1.989, 9.999], [7.108, 3.198, 9.24], [4.502, 2.638, 5.645], [7.608, 0.792, 7.576], [0.862, 3.185, 7.573], [8.03, 2.126, 8.448], [7.862, 7.496, 10.695], [3.503, 5.236, 13.03], [0.953, 5.0, 9.982], [9.959, 5.845, 7.614], [2.048, 3.235, 6.473], [10.552, 0.544, 14.237], [10.395, 0.1, 8.01], [6.902, 7.042, 9.448], [1.39, 3.783, 9.0], [3.802, 5.15, 5.84], [4.439, 9.744, 9.728], [3.875, 4.011, 15.772], [8.996, 0.065, 7.147], [0.346, 4.49, 11.357], [4.059, 3.919, 12.31], [0.916, 9.347, 7.749], [0.97, 10.098, 15.2], [5.69, 2.436, 9.49], [9.112, 5.028, 17.873], [6.688, 1.162, 6.26], [2.248, 5.971, 10.241], [2.917, 7.122, 7.356], [7.341, 8.528, 11.864], [5.474, 4.576, 18.716], [1.286, 0.664, 18.266], [2.244, 8.354, 18.102], [6.68, -0.146, 24.921], [8.189, 0.926, 19.135], [6.676, 3.872, 16.055], [8.609, 5.631, 23.281], [7.065, 6.503, 19.104], [7.499, 9.339, 14.776], [9.874, 3.59, 22.539], [3.931, 0.048, 20.726], [5.633, 9.568, 20.193], [7.718, 9.007, 16.845], [8.492, 0.545, 17.148], [0.472, 9.387, 18.441], [5.365, 6.257, 20.224], [0.176, 1.877, 21.415], [5.207, 5.431, 23.79], [1.622, 5.38, 15.243], [5.507, 1.91, 22.034], [4.132, 2.467, 18.112], [3.52, 9.022, 23.749], [2.851, 1.22, 19.232], [10.258, 5.506, 22.066], [7.546, 7.209, 22.574], [4.498, 7.95, 19.258], [7.2, 2.501, 18.119], [5.908, 8.239, 17.068], [6.592, 4.432, 24.764], [1.634, 5.486, 18.444], [0.312, 7.132, 23.044], [5.44, 9.473, 23.73], [2.362, 7.02, 19.591], [7.96, 7.083, 16.109], [7.353, 2.297, 22.831], [6.146, 5.608, 21.948], [3.393, 7.315, 21.389], [6.412, 1.459, 20.148], [1.931, 2.094, 22.665], [10.215, 5.156, 20.117], [2.684, 0.166, 22.493], [6.005, 7.501, 23.901], [1.456, 8.887, 14.22], [9.033, 6.56, 19.116], [9.711, 7.483, 13.879], [6.325, -0.114, 22.113], [4.565, 3.718, 22.767], [2.988, 2.66, 12.546], [3.453, 6.162, 24.292], [2.872, 3.739, 21.608], [4.319, 2.647, 20.539], [5.368, 2.847, 14.969], [8.488, 8.888, 23.192], [9.832, 0.422, 22.636], [3.533, 5.213, 20.032], [8.844, 2.018, 24.87], [7.023, 9.757, 18.822], [1.78, 5.257, 22.258], [4.4, 0.908, 23.317], [8.163, 2.453, 16.352], [6.219, 7.991, 21.183], [8.122, 0.546, 23.751], [8.978, 7.185, 21.135], [10.149, 8.962, 21.854], [8.246, 3.673, 23.966], [3.977, 6.393, 17.144], [1.499, 0.423, 20.813], [1.662, 2.954, 20.093], [2.403, 7.289, 23.048], [1.398, 9.221, 22.797], [3.408, 4.475, 17.874], [0.152, 3.867, 18.518], [10.044, 3.023, 16.537], [3.39, 6.489, 14.768], [2.857, 0.033, 11.695], [10.371, 9.285, 12.074], [7.221, 1.762, 14.707], [4.735, 0.994, 15.395], [1.421, 7.118, 12.448], [8.913, 4.167, 12.25], [3.728, 8.883, 15.763], [3.956, -0.16, 17.761], [9.57, 10.151, 20.057], [8.827, 1.376, 12.375], [1.42, 3.334, 15.292], [7.191, 0.07, 13.108], [9.237, 8.251, 18.094], [5.522, 6.428, 14.776], [5.282, 10.139, 12.272], [7.626, 7.028, 13.827], [5.639, 2.775, 19.02], [0.698, 7.978, 20.15], [6.38, 5.924, 16.885], [4.101, 8.331, 17.489], [8.111, 4.988, 13.985]]}, "run_times": ["melt and quench of 2 cells with the learned potential PET-MAD, 64 runs (167 atoms): 2,063 to 5,557 s each on 4 vCPUs (AMD EPYC, Intel Xeon).", "r²SCAN relaxation, 128 runs (167 atoms): 404 to 10,695 s each on 16 vCPUs (AMD EPYC, Intel Xeon).", "HSE06 single point, 3 runs (167 atoms): 471 to 1,102 s each on 16 vCPUs (AMD EPYC, Intel Xeon)."]}